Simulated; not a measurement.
{"subject": "A step of wet etching: the Si–N bond of SiH₂(NH₂)–NHSiH₃, attacked in water by HF with H₃O⁺, with 3 further water molecules", "context": "The cluster is a free molecule that stands for one site of hydrogen-rich nitride or polysilazane, with no lattice to hold it. The etchant is met in acidified HF. Clusters and etchants are crossed systematically, so this needn't be a workable etch, and one step's rate isn't a film's etch rate.", "cluster_smiles": "N[SiH2:1][NH:2][SiH3]", "etchant_smiles": "[FH:3].[OH3+]", "numbered_atoms": "1 is the centre, 2 leaves it, and 3 or an atom like it attacks. Protons on N, O, S and halogens are free to move, so the names are of the starting forms.", "total_charge": 1, "method": {"search": "A learned potential (OrbMol-v2), with a correction for the solvent that we fitted to DFT, searched at random for the complexes, intermediates and saddles, with protons passing directly or by way of the other molecules. It kept only paths on which the named etchant breaks the named bond, though a water may bind the centre too, and which leave the cluster's other bonds whole. So an attack by another of the molecules, on another bond or on a capping group may be faster. Most of that search ran on a quicker network that we taught to copy the potential, which then refined the lowest. All structures are closed shells, so no path by way of radicals, or of the solid's own electrons and holes, was searched.", "structures_and_vibrations": "B3LYP-D4 in PySCF, in a C-PCM continuum of water with SMD's radii (but at least 2 Å for metals), then converged the lowest candidates, followed each saddle downhill to both its ends by relaxations in short steps, and gave the vibrations, by differences of its forces. Its basis is def2-SVP on H to F, and def2-TZVP on heavier atoms without the main groups' f functions, with diffuse functions on N, chalcogens and halogens. Every structure, vibration and energy here is from DFT or beyond. ", "energies": "Final energies are single points by PySCF, in the def2-TZVPD basis with density fitting, in SMD's continuum of water at 25 °C, with SMD18's radii for Br and I and at least 2 Å for each metal. Elements past Kr have def2's scalar-relativistic core potentials, and there is no other relativity, no spin–orbit coupling and no counterpoise correction. The second continuum is C-PCM, with 1.2 times the van der Waals radii (1.32 Å for H, and at least 2.4 Å for metals) and no surface tensions. The values in a vacuum are on the same structures. There most ions with two or more negative charges don't bind their last electrons, which only the basis holds in. CCSD(T) is a composite estimate of its basis limit in a vacuum, with ωB97M-V's solvation energy added: Hartree–Fock in quadruple zeta, MP2's correlation extrapolated from triple and quadruple zeta (both by PySCF), and Psi4's DLPNO-CCSD(T) less its local MP2 in triple zeta, with its normal cut-offs, but for a tight one on pairs and looser ones on triples. The bases are jun-cc-pV(n+d)Z for H, B to F and Al to Cl, cc-pwCVnZ for the d block, and aug-cc-pwCVnZ less its highest diffuse shell for the heavier p block, with core potentials from Cu on. The d block's outer cores and the heavier p block's d shells are correlated, and other cores are frozen. On 14 small reactions of ours, the local approximation was 0.014 eV (0.6% of their mean size) from canonical CCSD(T) on average, and at most 0.04 eV (3%), and bound every complex a little too weakly.", "charges_and_bond_orders": "Charges, Wiberg's bond orders (both in intrinsic atomic orbitals) and frontier levels are ωB97M-V's in SMD. Atoms are numbered by their lines in that point's own structure, and angles are in degrees.", "free_energies": "A free energy adds to each method's energy the zero-point and thermal terms of a rigid rotor and harmonic oscillator, with Grimme's free-rotor entropy for soft modes, at 1 mol/L. Each state is the lowest arrangement that was found for it, with no symmetry number or entropy of conformers, so values are for one bond. Changes of conformer and of hydrogen bonds, the moves of protons away from an intermediate's centre or within the reactants' and products' complexes, and a metal's uptake of water are all taken to be fast.", "barriers_and_rates": "The barrier is the largest rise in free energy along the path, from the separate reactants, their complex, or any intermediate that is reached before that rise's top. B3LYP-D4, with estimated thermal terms, judges which minima off the path are so reached. But where such a minimum seemed deep enough to raise the barrier, and its way in lay within about 30 kJ/mol of that top, ωB97M-V at 25 °C settles it for all methods. Every method's barrier is along the path that is lowest by ωB97M-V, which needn't be its own lowest. Rates are Eyring's, with no tunnelling or recrossing. The continuum is that of pure water at 25 °C at every temperature, which is a rough stand-in for a hot or concentrated bath, and its own entropy is counted in the energy. Bringing molecules together costs a gas's entropy here, so a barrier from the separate reactants probably grows too fast with temperature, by roughly 15 kJ/mol in 100 K, and these rates give no reliable activation energy."}, "known_errors": "These calculations missed their check against measurements, in every method. On 31 measured rates of molecules in water, ωB97M-V's barriers are 13 kJ/mol (17%) off on average, which is over a hundredfold in rate. It orders 49 of 53 clearly different pairs of molecules' rates rightly, but its differences are about as far off as the measured ones are large. Against 19 etch rates of Si, Ge and their compounds, each taken as one site's barrier, it's 27 kJ/mol (30%) off, and orders only 16 of 21 clear pairs rightly, so it doesn't predict selectivities. Its 22 activation energies are 30 kJ/mol (51%) too low on average. No molecule tested an oxidation, fluoride's attack on Si, or any bond of Si or Ge but Si–O, and nothing tested HfO₂, ZrO₂, a low-k film or any III–V compound but AlN. For Si–N bonds, ωB97M-V's barriers are 38 kJ/mol (40%) too low on average against six etch rates of silicon nitride, and they wrongly make it faster than silica in dilute HF. In our own tests, three new searches in place of the one, with an earlier and less thorough way of following them up, moved 102 barriers by 4 kJ/mol (6%) on average, 13 of them by over 10, and by at most 26. Converging and vibrating the structures again in a triple-zeta basis on every atom moved 21 smaller cases' barriers by 1.2 kJ/mol (1.4%) on average, and by at most 4. The forces leave out the grid's response. Adding it, on a finer grid, moved 34 structures' free energies by 0.3 kJ/mol on average (0.4% of a typical barrier), and by at most 3.", "separate_reactants": {"about": "The zero of every level is the cluster alone at 1 mol/L, and the etchant together with its waters at 1 mol/L, each in the continuum. That leaves out the coming together of HF and H₃O⁺ from a dilute bath, whose free energy is +21 kJ/mol by ωB97M-V at 1 mol/L, from three waters round each.", "cluster": {"centre": "Si2", "centre's_charge": 1.26, "centre's_neighbours": [{"atoms": "Si2–N3", "group": "NH(Si), which leaves", "length_ang": 1.726, "bond_order": 0.8, "charge": -1.2, "hydrogen_bonds_accepted": 0}, {"atoms": "Si2–N1", "group": "NH₂", "length_ang": 1.717, "bond_order": 0.84, "charge": -1.05, "hydrogen_bonds_accepted": 0, "angle_from_the_leaving_atom": 109}, {"atoms": "Si2–H7", "group": "H", "length_ang": 1.489, "bond_order": 0.87, "charge": -0.21, "angle_from_the_leaving_atom": 105}, {"atoms": "Si2–H8", "group": "H", "length_ang": 1.487, "bond_order": 0.88, "charge": -0.21, "angle_from_the_leaving_atom": 114}], "highest_filled_eV": -9.531, "lowest_empty_eV": 1.018}, "etchant_with_its_waters": {"molecules": "HF + H₃O⁺ + 3 H₂O", "highest_filled_eV": -12.274, "imaginary_modes_counted_as_real_per_cm": ["30i"]}}, "mechanism": "associative: the centre takes a new group, and the bond breaks afterwards", "lowest_path_found": [{"point": "the reactants' complex", "molecules": "Si₂H₉N₂⁺ + HF + 4 H₂O", "free_energy_at_25_C_kJ_per_mol": {"ωB97M-V": -23.4, "PBE0-D3(BJ)": -26.3, "r²SCAN-D4": -19.0, "LC-ωPBE-D3(BJ)": -25.8, "CCSD(T)": -25.6, "ωB97M-V in C-PCM": -30.6}, "energy_without_thermal_terms_by_ωB97M-V_kJ_per_mol": -84.3, "centre": "Si2", "centre's_charge": 1.25, "centre's_neighbours": [{"atoms": "Si2–N3", "group": "NH(Si), which leaves", "length_ang": 1.694, "bond_order": 0.91, "charge": -1.19, "hydrogen_bonds_accepted": 0}, {"atoms": "Si2–N1", "group": "NH₃", "length_ang": 1.842, "bond_order": 0.59, "charge": -0.8, "hydrogen_bonds_accepted": 0, "angle_from_the_leaving_atom": 110}, {"atoms": "Si2–H12", "group": "H", "length_ang": 1.473, "bond_order": 0.93, "charge": -0.15, "angle_from_the_leaving_atom": 112}, {"atoms": "Si2–H13", "group": "H", "length_ang": 1.473, "bond_order": 0.93, "charge": -0.14, "angle_from_the_leaving_atom": 113}]}, {"point": "held point 1", "what": "No lower saddle was found for this part, in which Si2–O6 forms. In its place this is the structure relaxed with Si2–O6 held apart, from which DFT falls to the bonded side when it's let go.", "force_left_on_that_bond_eV_per_ang": 0.04, "free_energy_at_25_C_kJ_per_mol": {"ωB97M-V": -10.3, "PBE0-D3(BJ)": -6.8, "r²SCAN-D4": -0.1, "LC-ωPBE-D3(BJ)": -11.7, "CCSD(T)": -14.4, "ωB97M-V in C-PCM": -11.0}, "energy_without_thermal_terms_by_ωB97M-V_kJ_per_mol": -67.6, "centre": "Si2", "centre's_charge": 1.25, "centre's_neighbours": [{"atoms": "Si2–N3", "group": "NH(Si), which leaves", "length_ang": 1.697, "bond_order": 0.9, "charge": -1.18, "hydrogen_bonds_accepted": 0}, {"atoms": "Si2–N1", "group": "NH₃", "length_ang": 1.856, "bond_order": 0.57, "charge": -0.79, "hydrogen_bonds_accepted": 0, "angle_from_the_leaving_atom": 108}, {"atoms": "Si2–O6", "group": "OH₂", "length_ang": 3.369, "bond_order": 0, "charge": -0.83, "hydrogen_bonds_accepted": 0, "angle_from_the_leaving_atom": 82}, {"atoms": "Si2–H12", "group": "H", "length_ang": 1.466, "bond_order": 0.93, "charge": -0.14, "angle_from_the_leaving_atom": 113}, {"atoms": "Si2–H13", "group": "H", "length_ang": 1.471, "bond_order": 0.93, "charge": -0.14, "angle_from_the_leaving_atom": 114}], "other_imaginary_modes_counted_as_real_per_cm": ["9i"]}, {"point": "intermediate 1", "what": "an adduct", "molecules": "Si₂H₁₁N₂O⁺ + HF + 3 H₂O", "free_energy_at_25_C_kJ_per_mol": {"ωB97M-V": -27.6, "PBE0-D3(BJ)": -26.9, "r²SCAN-D4": -23.6, "LC-ωPBE-D3(BJ)": -29.6, "CCSD(T)": -28.3, "ωB97M-V in C-PCM": -36.1}, "energy_without_thermal_terms_by_ωB97M-V_kJ_per_mol": -100.6, "centre": "Si2", "centre's_charge": 1.24, "centre's_neighbours": [{"atoms": "Si2–N3", "group": "NH(Si), which leaves", "length_ang": 1.743, "bond_order": 0.78, "charge": -1.17, "hydrogen_bonds_accepted": 1}, {"atoms": "Si2–N1", "group": "NH₃", "length_ang": 1.951, "bond_order": 0.49, "charge": -0.77, "hydrogen_bonds_accepted": 0, "angle_from_the_leaving_atom": 94}, {"atoms": "Si2–O6", "group": "OH₂", "length_ang": 1.985, "bond_order": 0.35, "charge": -0.7, "hydrogen_bonds_accepted": 0, "angle_from_the_leaving_atom": 87}, {"atoms": "Si2–H12", "group": "H", "length_ang": 1.475, "bond_order": 0.88, "charge": -0.19, "angle_from_the_leaving_atom": 120}, {"atoms": "Si2–H13", "group": "H", "length_ang": 1.476, "bond_order": 0.88, "charge": -0.18, "angle_from_the_leaving_atom": 121}], "imaginary_modes_counted_as_real_per_cm": ["22i"]}, {"point": "saddle 1", "what": "Between the two ends of its descents, H18 moves from F5 to N3, H22 moves from O7 to F5, H24 moves from O8 to O7 and H26 moves from O6 to O8.", "unstable_mode_per_cm": "534i", "that_mode_mostly_changes": ["O6–H26", "O8–H26"], "free_energy_at_25_C_kJ_per_mol": {"ωB97M-V": -8.3, "PBE0-D3(BJ)": -13.5, "r²SCAN-D4": -13.3, "LC-ωPBE-D3(BJ)": -17.8, "CCSD(T)": -3.4, "ωB97M-V in C-PCM": -15.5}, "energy_without_thermal_terms_by_ωB97M-V_kJ_per_mol": -70.1, "centre": "Si2", "centre's_charge": 1.25, "centre's_neighbours": [{"atoms": "Si2–N3", "group": "NH₂(Si), which leaves", "length_ang": 1.822, "bond_order": 0.64, "charge": -1.01, "hydrogen_bonds_accepted": 0}, {"atoms": "Si2–N1", "group": "NH₃", "length_ang": 2.003, "bond_order": 0.45, "charge": -0.77, "hydrogen_bonds_accepted": 0, "angle_from_the_leaving_atom": 89}, {"atoms": "Si2–O6", "group": "OH₂", "length_ang": 1.829, "bond_order": 0.47, "charge": -0.77, "hydrogen_bonds_accepted": 0, "angle_from_the_leaving_atom": 91}, {"atoms": "Si2–H12", "group": "H", "length_ang": 1.472, "bond_order": 0.9, "charge": -0.17, "angle_from_the_leaving_atom": 116}, {"atoms": "Si2–H13", "group": "H", "length_ang": 1.473, "bond_order": 0.9, "charge": -0.17, "angle_from_the_leaving_atom": 117}], "other_changing_bonds": [{"atoms": "N3–H18", "length_ang": 1.128, "bond_order": 0.61}, {"atoms": "F5–H18", "length_ang": 1.376, "bond_order": 0.22}, {"atoms": "O6–H26", "length_ang": 1.201, "bond_order": 0.42}, {"atoms": "O7–H24", "length_ang": 1.544, "bond_order": 0.19}, {"atoms": "O8–H24", "length_ang": 1.027, "bond_order": 0.65}, {"atoms": "O8–H26", "length_ang": 1.21, "bond_order": 0.41}]}, {"point": "intermediate 2", "what": "an adduct", "molecules": "Si₂H₁₁N₂O⁺ + HF + 3 H₂O", "free_energy_at_25_C_kJ_per_mol": {"ωB97M-V": -59.6, "PBE0-D3(BJ)": -57.5, "r²SCAN-D4": -57.1, "LC-ωPBE-D3(BJ)": -60.9, "CCSD(T)": -63.5, "ωB97M-V in C-PCM": -69.1}, "energy_without_thermal_terms_by_ωB97M-V_kJ_per_mol": -139.8, "centre": "Si2", "centre's_charge": 1.28, "centre's_neighbours": [{"atoms": "Si2–N3", "group": "NH₂(Si), which leaves", "length_ang": 2.029, "bond_order": 0.41, "charge": -0.93, "hydrogen_bonds_accepted": 0}, {"atoms": "Si2–N1", "group": "NH₃", "length_ang": 1.967, "bond_order": 0.47, "charge": -0.77, "hydrogen_bonds_accepted": 0, "angle_from_the_leaving_atom": 179}, {"atoms": "Si2–O6", "group": "OH", "length_ang": 1.663, "bond_order": 0.72, "charge": -0.89, "hydrogen_bonds_accepted": 1, "angle_from_the_leaving_atom": 87}, {"atoms": "Si2–H12", "group": "H", "length_ang": 1.478, "bond_order": 0.87, "charge": -0.2, "angle_from_the_leaving_atom": 89}, {"atoms": "Si2–H13", "group": "H", "length_ang": 1.477, "bond_order": 0.87, "charge": -0.2, "angle_from_the_leaving_atom": 89}]}, {"point": "saddle 2", "what": "Between the two ends of its descents, Si2–F5 forms and H19 moves from F5 to O7.", "unstable_mode_per_cm": "146i", "that_mode_mostly_changes": ["Si2–F5", "O7–H19", "F5–H19"], "free_energy_at_25_C_kJ_per_mol": {"ωB97M-V": -38.7, "PBE0-D3(BJ)": -31.6, "r²SCAN-D4": -35.1, "LC-ωPBE-D3(BJ)": -38.2, "CCSD(T)": -35.0, "ωB97M-V in C-PCM": -46.0}, "energy_without_thermal_terms_by_ωB97M-V_kJ_per_mol": -105.0, "centre": "Si2", "centre's_charge": 1.29, "centre's_neighbours": [{"atoms": "Si2–N3", "group": "NH₂(Si), which leaves", "length_ang": 2.038, "bond_order": 0.41, "charge": -0.94, "hydrogen_bonds_accepted": 0}, {"atoms": "Si2–N1", "group": "NH₃", "length_ang": 1.99, "bond_order": 0.43, "charge": -0.76, "hydrogen_bonds_accepted": 0, "angle_from_the_leaving_atom": 167}, {"atoms": "Si2–F5", "group": "FH", "length_ang": 2.361, "bond_order": 0.15, "charge": -0.59, "hydrogen_bonds_accepted": 0, "angle_from_the_leaving_atom": 84}, {"atoms": "Si2–O6", "group": "OH", "length_ang": 1.688, "bond_order": 0.68, "charge": -0.92, "hydrogen_bonds_accepted": 0, "angle_from_the_leaving_atom": 97}, {"atoms": "Si2–H12", "group": "H", "length_ang": 1.473, "bond_order": 0.84, "charge": -0.22, "angle_from_the_leaving_atom": 88}, {"atoms": "Si2–H13", "group": "H", "length_ang": 1.478, "bond_order": 0.83, "charge": -0.22, "angle_from_the_leaving_atom": 88}], "other_changing_bonds": [{"atoms": "F5–H19", "length_ang": 1.123, "bond_order": 0.42}, {"atoms": "O7–H19", "length_ang": 1.227, "bond_order": 0.4}]}, {"point": "intermediate 3", "what": "an adduct", "molecules": "Si₂H₁₁N₂OF + H₃O⁺ + 2 H₂O", "free_energy_at_25_C_kJ_per_mol": {"ωB97M-V": -73.2, "PBE0-D3(BJ)": -68.7, "r²SCAN-D4": -73.3, "LC-ωPBE-D3(BJ)": -74.4, "CCSD(T)": -71.9, "ωB97M-V in C-PCM": -76.5}, "energy_without_thermal_terms_by_ωB97M-V_kJ_per_mol": -151.1, "centre": "Si2", "centre's_charge": 1.32, "centre's_neighbours": [{"atoms": "Si2–N3", "group": "NH₂(Si), which leaves", "length_ang": 2.069, "bond_order": 0.39, "charge": -0.94, "hydrogen_bonds_accepted": 0}, {"atoms": "Si2–N1", "group": "NH₃", "length_ang": 2.02, "bond_order": 0.42, "charge": -0.76, "hydrogen_bonds_accepted": 0, "angle_from_the_leaving_atom": 87}, {"atoms": "Si2–F5", "group": "F", "length_ang": 1.746, "bond_order": 0.45, "charge": -0.63, "hydrogen_bonds_accepted": 1, "angle_from_the_leaving_atom": 175}, {"atoms": "Si2–O6", "group": "OH", "length_ang": 1.794, "bond_order": 0.53, "charge": -0.83, "hydrogen_bonds_accepted": 1, "angle_from_the_leaving_atom": 89}, {"atoms": "Si2–H12", "group": "H", "length_ang": 1.495, "bond_order": 0.79, "charge": -0.26, "angle_from_the_leaving_atom": 87}, {"atoms": "Si2–H13", "group": "H", "length_ang": 1.496, "bond_order": 0.75, "charge": -0.27, "angle_from_the_leaving_atom": 88}], "imaginary_modes_counted_as_real_per_cm": ["34i"]}, {"point": "saddle 3", "what": "Between the two ends of its descents, H21 moves from O9 to O6.", "unstable_mode_per_cm": "255i", "that_mode_mostly_changes": ["O6–H21", "O9–H21"], "free_energy_at_25_C_kJ_per_mol": {"ωB97M-V": -73.4, "PBE0-D3(BJ)": -69.0, "r²SCAN-D4": -74.5, "LC-ωPBE-D3(BJ)": -75.3, "CCSD(T)": -72.4, "ωB97M-V in C-PCM": -79.2}, "energy_without_thermal_terms_by_ωB97M-V_kJ_per_mol": -147.8, "note": "By ωB97M-V, with the thermal terms, it lies under a neighbouring minimum, and so is no barrier from that side.", "centre": "Si2", "centre's_charge": 1.32, "centre's_neighbours": [{"atoms": "Si2–N3", "group": "NH₂(Si), which leaves", "length_ang": 2.061, "bond_order": 0.39, "charge": -0.94, "hydrogen_bonds_accepted": 0}, {"atoms": "Si2–N1", "group": "NH₃", "length_ang": 2.012, "bond_order": 0.43, "charge": -0.76, "hydrogen_bonds_accepted": 0, "angle_from_the_leaving_atom": 87}, {"atoms": "Si2–F5", "group": "F", "length_ang": 1.744, "bond_order": 0.45, "charge": -0.63, "hydrogen_bonds_accepted": 1, "angle_from_the_leaving_atom": 176}, {"atoms": "Si2–O6", "group": "OH", "length_ang": 1.809, "bond_order": 0.51, "charge": -0.8, "hydrogen_bonds_accepted": 1, "angle_from_the_leaving_atom": 89}, {"atoms": "Si2–H12", "group": "H", "length_ang": 1.497, "bond_order": 0.76, "charge": -0.27, "angle_from_the_leaving_atom": 88}, {"atoms": "Si2–H13", "group": "H", "length_ang": 1.492, "bond_order": 0.78, "charge": -0.26, "angle_from_the_leaving_atom": 87}], "other_changing_bonds": [{"atoms": "O6–H21", "length_ang": 1.288, "bond_order": 0.35}, {"atoms": "O9–H21", "length_ang": 1.14, "bond_order": 0.49}]}, {"point": "intermediate 4", "what": "an adduct", "molecules": "Si₂H₁₂N₂OF⁺ + 3 H₂O", "free_energy_at_25_C_kJ_per_mol": {"ωB97M-V": -84.1, "PBE0-D3(BJ)": -72.8, "r²SCAN-D4": -76.5, "LC-ωPBE-D3(BJ)": -81.1, "CCSD(T)": -85.2, "ωB97M-V in C-PCM": -88.5}, "energy_without_thermal_terms_by_ωB97M-V_kJ_per_mol": -170.9, "centre": "Si2", "centre's_charge": 1.33, "centre's_neighbours": [{"atoms": "Si2–N3", "group": "NH₂(Si), which leaves", "length_ang": 2.024, "bond_order": 0.42, "charge": -0.93, "hydrogen_bonds_accepted": 0}, {"atoms": "Si2–N1", "group": "NH₃", "length_ang": 1.974, "bond_order": 0.45, "charge": -0.76, "hydrogen_bonds_accepted": 0, "angle_from_the_leaving_atom": 180}, {"atoms": "Si2–F5", "group": "F", "length_ang": 1.702, "bond_order": 0.49, "charge": -0.66, "hydrogen_bonds_accepted": 0, "angle_from_the_leaving_atom": 90}, {"atoms": "Si2–O9", "group": "OH₂", "length_ang": 1.941, "bond_order": 0.39, "charge": -0.71, "hydrogen_bonds_accepted": 0, "angle_from_the_leaving_atom": 91}, {"atoms": "Si2–H12", "group": "H", "length_ang": 1.493, "bond_order": 0.77, "charge": -0.26, "angle_from_the_leaving_atom": 90}, {"atoms": "Si2–H13", "group": "H", "length_ang": 1.489, "bond_order": 0.79, "charge": -0.26, "angle_from_the_leaving_atom": 89}]}, {"point": "held point 2", "what": "No lower saddle was found for this part, in which Si2–N3 breaks. In its place this is the structure relaxed with Si2–N3 held apart, from which DFT falls to the bonded side when it's let go.", "force_left_on_that_bond_eV_per_ang": 0.07, "free_energy_at_25_C_kJ_per_mol": {"ωB97M-V": -71.8, "PBE0-D3(BJ)": -61.1, "r²SCAN-D4": -64.8, "LC-ωPBE-D3(BJ)": -66.6, "CCSD(T)": -73.6, "ωB97M-V in C-PCM": -76.7}, "energy_without_thermal_terms_by_ωB97M-V_kJ_per_mol": -141.8, "centre": "Si2", "centre's_charge": 1.39, "centre's_neighbours": [{"atoms": "Si2–N3", "group": "NH₂(Si), which leaves", "length_ang": 3.418, "bond_order": 0.03, "charge": -1.03, "hydrogen_bonds_accepted": 0}, {"atoms": "Si2–N1", "group": "NH₃", "length_ang": 1.984, "bond_order": 0.44, "charge": -0.77, "hydrogen_bonds_accepted": 0, "angle_from_the_leaving_atom": 101}, {"atoms": "Si2–F5", "group": "F", "length_ang": 1.637, "bond_order": 0.59, "charge": -0.6, "hydrogen_bonds_accepted": 0, "angle_from_the_leaving_atom": 170}, {"atoms": "Si2–O9", "group": "OH₂", "length_ang": 1.864, "bond_order": 0.45, "charge": -0.72, "hydrogen_bonds_accepted": 0, "angle_from_the_leaving_atom": 79}, {"atoms": "Si2–H12", "group": "H", "length_ang": 1.468, "bond_order": 0.86, "charge": -0.21, "angle_from_the_leaving_atom": 66}, {"atoms": "Si2–H13", "group": "H", "length_ang": 1.468, "bond_order": 0.87, "charge": -0.2, "angle_from_the_leaving_atom": 67}]}, {"point": "the products' complex", "molecules": "SiH₆NOF + SiH₆N⁺ + 3 H₂O", "free_energy_at_25_C_kJ_per_mol": {"ωB97M-V": -113.8, "PBE0-D3(BJ)": -106.3, "r²SCAN-D4": -109.0, "LC-ωPBE-D3(BJ)": -112.5, "CCSD(T)": -117.9, "ωB97M-V in C-PCM": -120.6}, "energy_without_thermal_terms_by_ωB97M-V_kJ_per_mol": -188.3, "centre": "Si2", "centre's_charge": 1.39, "centre's_neighbours": [{"atoms": "Si2–N3", "group": "NH₃(Si), which leaves", "length_ang": 4.041, "bond_order": 0, "charge": -0.79, "hydrogen_bonds_accepted": 0}, {"atoms": "Si2–N1", "group": "NH₃", "length_ang": 2.04, "bond_order": 0.4, "charge": -0.77, "hydrogen_bonds_accepted": 0}, {"atoms": "Si2–F5", "group": "F", "length_ang": 1.711, "bond_order": 0.49, "charge": -0.66, "hydrogen_bonds_accepted": 0}, {"atoms": "Si2–O9", "group": "OH", "length_ang": 1.684, "bond_order": 0.68, "charge": -0.87, "hydrogen_bonds_accepted": 2}, {"atoms": "Si2–H12", "group": "H", "length_ang": 1.481, "bond_order": 0.86, "charge": -0.23}, {"atoms": "Si2–H13", "group": "H", "length_ang": 1.481, "bond_order": 0.86, "charge": -0.23}]}], "another_path": {"mechanism": "associative: the centre takes a new group, and the bond breaks afterwards", "points": ["the reactants' complex", {"point": "saddle 4", "what": "Between the two ends of its descents, Si2–F5 forms and H18 moves from F5 to O9.", "unstable_mode_per_cm": "113i", "that_mode_mostly_changes": ["Si2–F5", "F5–H18"], "free_energy_at_25_C_kJ_per_mol": {"ωB97M-V": -6.9, "PBE0-D3(BJ)": -0.8, "r²SCAN-D4": -3.0, "LC-ωPBE-D3(BJ)": -3.4, "CCSD(T)": -4.2, "ωB97M-V in C-PCM": -9.7}, "energy_without_thermal_terms_by_ωB97M-V_kJ_per_mol": -78.4, "centre": "Si2", "centre's_charge": 1.26, "centre's_neighbours": [{"atoms": "Si2–N3", "group": "NH(Si), which leaves", "length_ang": 1.706, "bond_order": 0.88, "charge": -1.17, "hydrogen_bonds_accepted": 0}, {"atoms": "Si2–N1", "group": "NH₃", "length_ang": 1.854, "bond_order": 0.58, "charge": -0.78, "hydrogen_bonds_accepted": 0, "angle_from_the_leaving_atom": 115}, {"atoms": "Si2–F5", "group": "F", "length_ang": 2.353, "bond_order": 0.12, "charge": -0.64, "hydrogen_bonds_accepted": 1, "angle_from_the_leaving_atom": 79}, {"atoms": "Si2–H12", "group": "H", "length_ang": 1.469, "bond_order": 0.9, "charge": -0.17, "angle_from_the_leaving_atom": 122}, {"atoms": "Si2–H13", "group": "H", "length_ang": 1.489, "bond_order": 0.88, "charge": -0.2, "angle_from_the_leaving_atom": 103}], "other_changing_bonds": [{"atoms": "F5–H18", "length_ang": 1.265, "bond_order": 0.3}, {"atoms": "O9–H18", "length_ang": 1.106, "bond_order": 0.53}]}, {"point": "intermediate 5", "what": "an adduct", "molecules": "Si₂H₉N₂F + H₃O⁺ + 3 H₂O", "free_energy_at_25_C_kJ_per_mol": {"ωB97M-V": -58.2, "PBE0-D3(BJ)": -57.1, "r²SCAN-D4": -57.7, "LC-ωPBE-D3(BJ)": -58.2, "CCSD(T)": -58.9, "ωB97M-V in C-PCM": -60.0}, "energy_without_thermal_terms_by_ωB97M-V_kJ_per_mol": -133.0, "centre": "Si2", "centre's_charge": 1.29, "centre's_neighbours": [{"atoms": "Si2–N3", "group": "NH(Si), which leaves", "length_ang": 1.769, "bond_order": 0.73, "charge": -1.15, "hydrogen_bonds_accepted": 1}, {"atoms": "Si2–N1", "group": "NH₃", "length_ang": 2.016, "bond_order": 0.44, "charge": -0.77, "hydrogen_bonds_accepted": 0, "angle_from_the_leaving_atom": 90}, {"atoms": "Si2–F5", "group": "F", "length_ang": 1.754, "bond_order": 0.43, "charge": -0.62, "hydrogen_bonds_accepted": 1, "angle_from_the_leaving_atom": 91}, {"atoms": "Si2–H12", "group": "H", "length_ang": 1.48, "bond_order": 0.88, "charge": -0.2, "angle_from_the_leaving_atom": 120}, {"atoms": "Si2–H13", "group": "H", "length_ang": 1.48, "bond_order": 0.87, "charge": -0.21, "angle_from_the_leaving_atom": 119}]}, {"point": "saddle 5", "what": "Between the two ends of its descents, H24 moves from O8 to N3.", "unstable_mode_per_cm": "960i", "that_mode_mostly_changes": ["N3–H24", "O8–H24"], "free_energy_at_25_C_kJ_per_mol": {"ωB97M-V": -57.0, "PBE0-D3(BJ)": -57.8, "r²SCAN-D4": -58.8, "LC-ωPBE-D3(BJ)": -58.7, "CCSD(T)": -57.8, "ωB97M-V in C-PCM": -63.2}, "energy_without_thermal_terms_by_ωB97M-V_kJ_per_mol": -124.1, "centre": "Si2", "centre's_charge": 1.3, "centre's_neighbours": [{"atoms": "Si2–N3", "group": "NH(Si), which leaves", "length_ang": 1.808, "bond_order": 0.66, "charge": -1.06, "hydrogen_bonds_accepted": 1}, {"atoms": "Si2–N1", "group": "NH₃", "length_ang": 2.005, "bond_order": 0.45, "charge": -0.77, "hydrogen_bonds_accepted": 0, "angle_from_the_leaving_atom": 89}, {"atoms": "Si2–F5", "group": "F", "length_ang": 1.744, "bond_order": 0.44, "charge": -0.62, "hydrogen_bonds_accepted": 1, "angle_from_the_leaving_atom": 90}, {"atoms": "Si2–H12", "group": "H", "length_ang": 1.475, "bond_order": 0.89, "charge": -0.18, "angle_from_the_leaving_atom": 118}, {"atoms": "Si2–H13", "group": "H", "length_ang": 1.476, "bond_order": 0.89, "charge": -0.19, "angle_from_the_leaving_atom": 118}], "other_changing_bonds": [{"atoms": "N3–H24", "length_ang": 1.307, "bond_order": 0.41}, {"atoms": "O8–H24", "length_ang": 1.214, "bond_order": 0.42}], "other_imaginary_modes_counted_as_real_per_cm": ["17i"]}, {"point": "intermediate 6", "what": "an adduct", "molecules": "Si₂H₁₀N₂F⁺ + 4 H₂O", "free_energy_at_25_C_kJ_per_mol": {"ωB97M-V": -76.7, "PBE0-D3(BJ)": -70.1, "r²SCAN-D4": -70.2, "LC-ωPBE-D3(BJ)": -73.4, "CCSD(T)": -84.3, "ωB97M-V in C-PCM": -86.4}, "energy_without_thermal_terms_by_ωB97M-V_kJ_per_mol": -149.9, "centre": "Si2", "centre's_charge": 1.32, "centre's_neighbours": [{"atoms": "Si2–N3", "group": "NH₂(Si), which leaves", "length_ang": 1.98, "bond_order": 0.46, "charge": -0.95, "hydrogen_bonds_accepted": 0}, {"atoms": "Si2–N1", "group": "NH₃", "length_ang": 1.942, "bond_order": 0.49, "charge": -0.77, "hydrogen_bonds_accepted": 0, "angle_from_the_leaving_atom": 174}, {"atoms": "Si2–F5", "group": "F", "length_ang": 1.653, "bond_order": 0.56, "charge": -0.58, "hydrogen_bonds_accepted": 1, "angle_from_the_leaving_atom": 87}, {"atoms": "Si2–H12", "group": "H", "length_ang": 1.474, "bond_order": 0.89, "charge": -0.18, "angle_from_the_leaving_atom": 92}, {"atoms": "Si2–H13", "group": "H", "length_ang": 1.474, "bond_order": 0.88, "charge": -0.18, "angle_from_the_leaving_atom": 90}]}, {"point": "saddle 6", "what": "Between the two ends of its descents, Si2–O9 forms.", "unstable_mode_per_cm": "74i", "that_mode_mostly_changes": ["Si2–O9"], "free_energy_at_25_C_kJ_per_mol": {"ωB97M-V": -68.9, "PBE0-D3(BJ)": -57.1, "r²SCAN-D4": -59.3, "LC-ωPBE-D3(BJ)": -62.4, "CCSD(T)": -73.0, "ωB97M-V in C-PCM": -80.3}, "energy_without_thermal_terms_by_ωB97M-V_kJ_per_mol": -144.6, "centre": "Si2", "centre's_charge": 1.33, "centre's_neighbours": [{"atoms": "Si2–N3", "group": "NH₂(Si), which leaves", "length_ang": 2.011, "bond_order": 0.43, "charge": -0.94, "hydrogen_bonds_accepted": 0}, {"atoms": "Si2–N1", "group": "NH₃", "length_ang": 1.963, "bond_order": 0.46, "charge": -0.76, "hydrogen_bonds_accepted": 0, "angle_from_the_leaving_atom": 179}, {"atoms": "Si2–F5", "group": "F", "length_ang": 1.65, "bond_order": 0.57, "charge": -0.6, "hydrogen_bonds_accepted": 0, "angle_from_the_leaving_atom": 90}, {"atoms": "Si2–O9", "group": "OH₂", "length_ang": 2.709, "bond_order": 0.1, "charge": -0.8, "hydrogen_bonds_accepted": 0, "angle_from_the_leaving_atom": 100}, {"atoms": "Si2–H12", "group": "H", "length_ang": 1.469, "bond_order": 0.85, "charge": -0.2, "angle_from_the_leaving_atom": 89}, {"atoms": "Si2–H13", "group": "H", "length_ang": 1.468, "bond_order": 0.86, "charge": -0.2, "angle_from_the_leaving_atom": 89}]}, "intermediate 4", "held point 2", "the products' complex"]}, "net_reaction": {"about": "That bond's reaction with the neutral reagent, between separate molecules in the continuum with no explicit water, each at 1 mol/L but for water, which is pure. Against eight measured equilibria, ωB97M-V's net reactions are 28 kJ/mol (109%) too favourable for the four in which HF replaces a borate's OH, and 6 (47%) off on average for the rest. Against the NBS tables (Wagman et al., J. Phys. Chem. Ref. Data 11, Suppl. 2, 1982), ωB97M-V in SMD hydrates a lone HF 14 kJ/mol (43%) too weakly, and a water 4 kJ/mol (16%) too strongly, which by itself makes the side with HF too high.", "smiles": "F + N[SiH2]N[SiH3] >> N[SiH2]F + N[SiH3]", "free_energy_at_25_C_kJ_per_mol": {"ωB97M-V": -79.4, "PBE0-D3(BJ)": -74.0, "r²SCAN-D4": -81.6, "LC-ωPBE-D3(BJ)": -75.0, "CCSD(T)": -76.8, "ωB97M-V in C-PCM": -80.1}, "energy_without_thermal_terms_by_ωB97M-V_kJ_per_mol": -75.1}, "other_saddles_or_held_points": {"about": "These are the structures' own B3LYP-D4 energies, with no thermal terms, above the reactants' complex. None is on the paths above.", "list": [{"between": ["intermediate 4", "intermediate 2"], "is_a_saddle": true, "energy_kJ_per_mol": 12.5, "changing_bonds_ang": ["Si–F 2.37", "F–H 1.06", "O–H 1.31"]}]}, "starts_in_the_search": 9163, "series": ["Si–NHSiH₃, with NH₂ or H on the centre, in which what changes is the number of H groups on the centre", "SiH₂(NH₂)–NHSiH₃ with each etchant"], "structures_ang": {"the separate cluster": ["N -1.496 0.924 0.616", "Si -0.442 -0.297 1.202", "N 0.944 -0.371 0.175", "Si 0.992 -0.243 -1.549", "H -1.202 1.899 0.581", "H -2.500 0.853 0.778", "H 0.100 -0.113 2.577", "H -1.268 -1.534 1.195", "H 1.845 -0.466 0.645", "H 2.218 -0.917 -2.048", "H -0.207 -0.897 -2.131", "H 1.016 1.162 -2.040"], "the reactants' complex": ["N 1.893 -1.173 -0.094", "Si 0.356 -2.168 -0.294", "N -1.001 -1.180 -0.071", "Si -1.931 -0.891 1.368", "F 1.992 0.665 -2.164", "O 0.181 2.456 0.977", "O -2.060 0.530 -2.291", "O 1.640 0.448 2.240", "O 0.126 2.023 -1.658", "H 2.011 -0.486 -0.874", "H 1.879 -0.620 0.793", "H 0.470 -3.192 0.759", "H 0.468 -2.696 -1.664", "H -1.331 -0.668 -0.903", "H -1.204 -1.515 2.499", "H -3.290 -1.484 1.271", "H -2.086 0.564 1.609", "H 1.137 1.292 -1.941", "H 0.672 1.746 1.452", "H 0.111 2.169 -0.668", "H -0.710 2.440 1.360", "H -2.085 0.240 -3.217", "H -2.927 0.935 -2.130", "H 2.463 0.789 2.626", "H 1.180 0.012 2.977", "H -0.696 1.519 -1.885", "H 2.742 -1.754 -0.077"], "held point 1": ["N -2.663 0.366 -0.224", "Si -1.144 1.378 0.116", "N -0.232 1.456 -1.313", "Si 1.094 0.458 -1.842", "F 0.782 -1.546 2.416", "O 1.528 2.996 1.377", "O 0.447 -2.908 0.448", "O 2.589 0.510 2.001", "O -1.684 -2.160 -1.090", "H -2.399 -0.594 -0.554", "H -3.261 0.247 0.605", "H -0.482 0.599 1.167", "H -1.701 2.675 0.530", "H -0.518 2.185 -1.973", "H 1.463 -0.410 -0.705", "H 0.711 -0.386 -3.003", "H 2.245 1.304 -2.243", "H 1.227 -2.837 -0.127", "H -2.350 -2.867 -1.063", "H -1.421 -2.102 -2.024", "H 1.741 3.140 0.444", "H -0.319 -2.618 -0.113", "H -3.258 0.778 -0.956", "H 1.946 -0.210 2.169", "H 3.137 0.548 2.799", "H 1.894 2.104 1.582", "H 0.632 -2.104 1.575"], "intermediate 1": ["N -2.422 0.588 -0.516", "Si -0.692 1.253 0.094", "N 0.171 0.564 -1.254", "Si 1.741 1.045 -1.865", "F 1.450 -2.145 1.857", "O 1.059 1.913 0.755", "O 0.404 -2.160 -0.289", "O 2.362 0.358 2.342", "O -2.307 -2.377 -0.213", "H -2.465 -0.448 -0.502", "H -3.170 0.915 0.107", "H -0.816 0.486 1.347", "H -1.139 2.660 0.069", "H -0.427 0.202 -2.000", "H 2.840 0.520 -1.023", "H 1.845 0.432 -3.213", "H 1.895 2.513 -2.003", "H 0.442 -1.239 -0.646", "H -2.699 -2.669 0.626", "H -2.704 -2.952 -0.887", "H 1.102 2.828 1.077", "H -0.568 -2.348 -0.225", "H -2.682 0.894 -1.461", "H 2.036 -0.562 2.213", "H 2.194 0.563 3.276", "H 1.578 1.323 1.411", "H 0.975 -2.157 0.925"], "saddle 1": ["N -2.026 1.428 1.124", "Si -0.076 0.986 1.007", "N -0.353 0.312 -0.663", "Si 1.002 0.252 -1.856", "F -1.076 -2.064 -0.359", "O 1.700 0.559 0.910", "O 0.946 -3.335 0.530", "O 2.557 -1.603 1.538", "O -2.513 1.846 -1.826", "H -2.366 2.023 0.356", "H -2.625 0.594 1.132", "H -0.281 0.042 2.119", "H 0.224 2.424 1.118", "H -1.157 0.792 -1.121", "H 1.723 1.540 -1.847", "H 1.877 -0.889 -1.538", "H 0.339 0.046 -3.162", "H -0.707 -0.750 -0.531", "H -2.200 2.442 -2.524", "H -3.224 1.333 -2.241", "H 2.360 1.265 1.007", "H 0.141 -2.855 0.158", "H -2.214 1.927 2.000", "H 1.925 -2.308 1.141", "H 2.531 -1.711 2.503", "H 2.141 -0.505 1.248", "H 1.351 -3.792 -0.223"], "intermediate 2": ["N 0.931 0.285 -2.107", "Si 1.155 -0.677 -0.406", "N 1.382 -1.690 1.337", "Si 1.989 -0.730 2.739", "F -3.316 -0.607 -0.465", "O 0.331 0.469 0.474", "O -0.771 2.654 -0.578", "O -1.970 0.910 -2.328", "O -2.042 -0.231 1.553", "H 1.348 -0.251 -2.875", "H -0.064 0.439 -2.347", "H 2.626 -0.601 -0.525", "H 0.441 -1.844 -0.963", "H 0.481 -2.127 1.573", "H 2.683 -1.653 3.665", "H 0.822 -0.111 3.393", "H 2.933 0.273 2.207", "H 2.006 -2.481 1.133", "H -1.128 0.014 1.251", "H -1.940 -1.039 2.081", "H 0.015 1.319 0.056", "H -1.274 2.191 -1.290", "H 1.384 1.206 -2.118", "H -2.519 0.348 -1.741", "H -0.183 3.272 -1.038", "H -2.535 1.137 -3.082", "H -2.786 -0.475 0.400"], "saddle 2": ["N -0.987 2.470 0.968", "Si -1.067 0.505 0.667", "N -1.082 -1.391 -0.081", "Si -1.420 -2.721 1.073", "F -0.777 1.117 -1.595", "O -1.230 0.077 2.291", "O 1.445 0.653 -2.204", "O 1.600 -1.891 -1.320", "O 2.803 2.231 -0.528", "H -0.861 2.957 0.073", "H -0.203 2.744 1.569", "H 0.398 0.503 0.511", "H -2.442 0.669 0.150", "H -1.764 -1.401 -0.848", "H -0.303 -2.780 2.035", "H -1.497 -3.988 0.308", "H -2.716 -2.452 1.728", "H -0.166 -1.561 -0.534", "H 0.282 0.905 -1.906", "H 1.595 -0.290 -1.924", "H -2.121 0.119 2.667", "H 2.014 1.214 -1.604", "H -1.841 2.847 1.393", "H 2.312 -2.083 -0.690", "H 1.658 -2.593 -1.988", "H 3.771 2.195 -0.587", "H 2.599 1.946 0.377"], "intermediate 3": ["N 1.779 1.791 1.367", "Si 1.294 0.230 0.180", "N 0.932 -0.837 1.915", "Si -0.751 -0.707 2.516", "F 1.631 1.243 -1.202", "O 0.795 -1.199 -0.784", "O -3.287 -0.858 -1.195", "O -0.198 1.459 -3.183", "O -0.982 -0.921 -2.451", "H 0.972 2.240 1.812", "H 2.442 1.555 2.113", "H 2.715 -0.222 0.285", "H -0.129 0.688 0.237", "H 1.158 -1.809 1.674", "H -1.643 -1.219 1.458", "H -1.002 0.717 2.811", "H -0.892 -1.521 3.746", "H -3.140 -0.929 -0.237", "H -0.802 0.011 -2.806", "H 1.612 -0.583 2.642", "H -0.196 -1.083 -1.702", "H -1.872 -0.904 -1.975", "H 2.233 2.509 0.794", "H -0.818 2.183 -3.002", "H 0.484 1.516 -2.475", "H 1.527 -1.736 -1.126", "H -3.858 -1.612 -1.414"], "saddle 3": ["N 1.070 1.923 1.482", "Si 0.751 0.394 0.215", "N 0.371 -0.769 1.874", "Si 1.812 -1.583 2.565", "F 1.094 1.475 -1.109", "O 0.412 -1.039 -0.835", "O -3.585 -0.639 -1.247", "O -0.503 1.587 -3.294", "O -1.289 -0.810 -2.552", "H 0.311 2.065 2.159", "H 1.940 1.845 2.019", "H 2.196 0.024 0.353", "H -0.700 0.742 0.221", "H -0.129 -0.220 2.584", "H 2.757 -0.524 2.974", "H 2.375 -2.450 1.511", "H 1.399 -2.389 3.736", "H -3.407 -0.349 -0.338", "H -1.104 0.108 -2.924", "H -0.315 -1.461 1.549", "H -0.490 -0.951 -1.751", "H -2.175 -0.764 -2.079", "H 1.139 2.790 0.941", "H -1.162 2.295 -3.217", "H 0.084 1.690 -2.511", "H 1.195 -1.499 -1.175", "H -4.047 -1.488 -1.150"], "intermediate 4": ["N 2.234 0.636 -2.304", "Si 0.610 -0.141 -1.494", "N -1.050 -0.934 -0.651", "Si -2.541 0.059 -0.778", "F 0.040 -0.580 -3.035", "O -0.243 1.893 1.868", "O -1.056 -0.729 2.416", "O 1.495 -1.606 1.997", "O 1.283 0.366 0.255", "H 2.862 1.030 -1.596", "H 2.013 1.393 -2.960", "H -0.043 1.202 -1.506", "H 1.322 -1.428 -1.258", "H -1.186 -1.850 -1.095", "H -3.676 -0.716 -0.228", "H -2.760 0.356 -2.207", "H -2.328 1.291 0.004", "H 2.774 -0.061 -2.826", "H -0.904 2.468 1.451", "H 0.219 2.453 2.512", "H -0.873 -1.139 0.344", "H -1.604 -0.874 3.201", "H 1.472 -0.403 0.876", "H 0.750 1.021 0.781", "H 0.558 -1.461 2.273", "H 1.508 -2.480 1.576", "H -0.875 0.235 2.384"], "held point 2": ["N -2.516 -1.191 2.225", "Si -1.862 -0.596 0.449", "N 1.522 -0.745 0.904", "Si 1.799 0.612 1.925", "F -3.416 -0.410 -0.032", "O 0.543 -1.467 -2.422", "O 2.190 0.694 -2.328", "O 0.033 2.263 -1.407", "O -1.242 -0.051 -1.223", "H -3.071 -0.473 2.706", "H -1.729 -1.414 2.846", "H -1.286 0.598 1.080", "H -1.299 -1.933 0.221", "H 1.715 -0.671 -0.093", "H 1.091 0.389 3.211", "H 1.257 1.816 1.250", "H 3.228 0.894 2.253", "H -3.099 -2.035 2.178", "H 0.341 -1.678 -3.346", "H 1.238 -0.759 -2.453", "H 1.732 -1.685 1.238", "H 1.525 1.328 -1.980", "H -0.846 0.869 -1.287", "H -0.324 2.953 -1.989", "H 0.178 2.695 -0.549", "H -0.596 -0.670 -1.718", "H 2.891 0.668 -1.659"], "the products' complex": ["N 0.469 -2.554 -0.509", "Si 2.156 -1.410 -0.430", "N -0.972 0.278 1.492", "Si -1.195 2.070 1.764", "F 3.572 -0.452 -0.359", "O -2.889 -0.762 -0.253", "O 2.037 2.449 -0.315", "O -1.080 0.185 -2.067", "O 1.108 -0.093 -0.375", "H 0.714 -3.546 -0.585", "H -0.120 -2.461 0.325", "H 2.501 -1.991 -1.748", "H 2.469 -2.128 0.827", "H -0.849 -0.254 2.363", "H -2.412 2.210 2.584", "H -1.344 2.648 0.416", "H 0.018 2.538 2.458", "H -0.128 -2.334 -1.314", "H -3.716 -0.261 -0.310", "H -2.339 -0.450 -1.016", "H -0.139 0.082 0.883", "H 1.345 3.049 -0.635", "H -0.907 -0.318 -2.877", "H 2.227 2.755 0.586", "H -0.264 0.087 -1.523", "H 1.527 0.807 -0.356", "H -1.787 -0.143 0.972"], "saddle 4": ["N 0.386 0.241 -1.467", "Si -1.459 0.201 -1.640", "N -2.205 -1.219 -1.059", "Si -2.614 -1.771 0.538", "F -1.172 0.475 0.680", "O 1.266 2.780 -0.380", "O 2.294 1.809 1.973", "O 1.505 -1.965 0.151", "O 0.684 -0.223 1.978", "H 0.719 1.127 -1.032", "H 0.751 -0.543 -0.892", "H -1.978 1.541 -1.331", "H -1.544 0.048 -3.118", "H -2.502 -1.850 -1.805", "H -1.450 -2.155 1.371", "H -3.402 -3.015 0.308", "H -3.481 -0.837 1.295", "H -0.191 0.125 1.396", "H 1.840 3.275 -0.986", "H 1.354 0.542 2.009", "H 0.514 3.371 -0.209", "H 2.029 2.237 1.122", "H 3.229 1.572 1.864", "H 1.045 -2.820 0.161", "H 2.446 -2.177 0.047", "H 1.085 -0.937 1.406", "H 0.851 0.168 -2.380"], "intermediate 5": ["N -1.502 -0.170 -2.167", "Si -0.795 1.218 -0.886", "N -1.358 0.246 0.481", "Si -1.586 0.905 2.094", "F -0.133 2.416 0.211", "O 2.762 -0.598 0.998", "O 2.352 2.049 1.266", "O 0.529 -1.706 0.640", "O 0.269 -2.658 -1.764", "H -2.508 -0.350 -2.081", "H -1.349 0.145 -3.131", "H -1.696 2.204 -1.522", "H 0.542 0.948 -1.460", "H 1.468 -1.253 0.765", "H -2.350 2.177 2.106", "H -0.282 1.112 2.763", "H -2.356 -0.114 2.850", "H -1.018 -1.076 -2.077", "H 2.627 0.386 1.094", "H 3.348 -0.708 0.233", "H -2.096 -0.423 0.248", "H 1.452 2.235 0.924", "H 0.491 -2.133 -0.280", "H -0.172 -0.961 0.628", "H 2.323 2.301 2.202", "H 1.067 -2.613 -2.316", "H -0.029 -3.580 -1.822"], "saddle 5": ["N -1.468 -0.183 -2.231", "Si -0.776 1.197 -0.951", "N -1.285 0.143 0.428", "Si -1.539 0.845 2.056", "F -0.135 2.369 0.170", "O 2.789 -0.553 1.004", "O 2.404 2.141 1.184", "O 0.454 -1.673 0.604", "O 0.256 -2.642 -1.889", "H -2.470 -0.386 -2.140", "H -1.334 0.153 -3.191", "H -1.754 2.153 -1.504", "H 0.558 0.961 -1.536", "H 1.364 -1.260 0.761", "H -2.347 2.081 1.988", "H -0.226 1.091 2.683", "H -2.275 -0.191 2.817", "H -0.963 -1.082 -2.166", "H 2.671 0.427 1.111", "H 3.205 -0.853 1.827", "H -2.098 -0.435 0.183", "H 1.491 2.289 0.862", "H 0.468 -2.102 -0.295", "H -0.371 -0.785 0.537", "H 2.400 2.457 2.101", "H 1.061 -2.614 -2.431", "H -0.077 -3.549 -1.980"], "intermediate 6": ["N 2.348 0.398 1.529", "Si 1.590 0.366 -0.259", "N 0.635 0.345 -1.993", "Si -0.194 1.851 -2.538", "F 0.280 1.158 0.363", "O -1.492 -1.756 1.145", "O 0.604 -1.418 2.944", "O -1.149 -1.854 -1.605", "O -2.443 0.798 1.137", "H 2.409 1.338 1.938", "H 3.299 0.012 1.537", "H 2.675 1.195 -0.814", "H 1.649 -1.107 -0.273", "H 1.323 0.038 -2.693", "H -0.345 1.793 -4.008", "H -1.507 1.888 -1.868", "H 0.657 2.992 -2.142", "H -1.603 1.155 0.801", "H -2.134 -2.404 1.473", "H -1.302 -1.877 -0.630", "H -0.157 -1.561 2.332", "H 1.775 -0.190 2.170", "H 0.205 -1.092 3.765", "H -2.028 -1.727 -1.993", "H -0.058 -0.439 -1.937", "H -1.952 -0.879 1.185", "H -3.086 0.978 0.434"], "saddle 6": ["N 1.985 0.950 -2.342", "Si 0.541 -0.115 -1.547", "N -0.936 -1.194 -0.713", "Si -2.603 -0.923 -1.331", "F -0.048 -0.469 -3.047", "O -0.317 2.133 1.914", "O -1.048 -0.516 2.116", "O 1.464 -1.629 2.210", "O 1.823 0.706 0.694", "H 2.570 1.329 -1.589", "H 1.648 1.748 -2.892", "H -0.105 1.105 -1.045", "H 1.502 -1.143 -1.132", "H -0.688 -2.189 -0.788", "H -3.569 -1.352 -0.296", "H -2.760 -1.722 -2.562", "H -2.736 0.524 -1.598", "H 2.603 0.404 -2.954", "H -0.842 2.679 1.307", "H -0.193 2.680 2.706", "H -0.921 -0.989 0.308", "H -1.847 -0.682 2.636", "H 1.838 -0.106 1.247", "H 1.161 1.279 1.132", "H 0.531 -1.334 2.328", "H 1.845 -1.636 3.100", "H -0.899 0.459 2.136"]}, "run_times": ["search by a learned potential (OrbMol-v2) plus a model of solvation (27 atoms): 531 s on 32 vCPUs (AMD EPYC).", "convergence of saddles, with the descents to their ends, by B3LYP-D4 in C-PCM water, in PySCF, 9 runs (27 atoms): 298 to 742 s each on 8 vCPUs (AMD EPYC, Intel Xeon).", "relaxation of the lowest candidates by B3LYP-D4 in C-PCM water, in PySCF, 8 runs (27 atoms): 234 to 567 s each on 8 vCPUs (AMD EPYC, Intel Xeon).", "vibrations by B3LYP-D4 in C-PCM water, in PySCF, 16 runs (27 atoms): 499 to 942 s each on 16 vCPUs (AMD EPYC, Intel Xeon).", "def2-TZVPD single points in PySCF, in four functionals in SMD water, and in ωB97M-V also in C-PCM and a vacuum, 22 runs (2 to 27 atoms): 11 to 832 s each on 4 vCPUs (AMD EPYC, Intel Xeon).", "search by a learned potential (OrbMol-v2) plus a model of solvation, 2 runs (12 to 15 atoms): 89 to 392 s each on 16 vCPUs (AMD EPYC).", "relaxation of the lowest candidates by B3LYP-D4 in C-PCM water, in PySCF, 5 runs (2 to 15 atoms): 12 to 165 s each on 4 vCPUs (AMD EPYC, Intel Xeon).", "vibrations by B3LYP-D4 in C-PCM water, in PySCF, 5 runs (2 to 15 atoms): 7 to 311 s each on 4 vCPUs (AMD EPYC, Intel Xeon).", "search by a learned potential (OrbMol-v2) plus a model of solvation, 3 runs (2 to 7 atoms): 11 to 27 s each on 4 vCPUs (AMD EPYC)."]}